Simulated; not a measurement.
{"formula": "CuSi2P3", "space_group": "Imm2", "property": "Bader charges", "method": {"name": "r²SCAN, with Bader's analysis of the density", "program": "our DFT code", "known_error": "In our tests on over 100 crystals, our DFT code's and VASP's mean charges of an element differed by 0.01 e in the median, and by about 0.3 e at most, in perchlorates, where our DFT code's match a calculation with all the electrons."}, "notes": ["Sites are numbered by element in the order of the structure's list, and are given only where an element's atoms differ by 0.05 e or more.", "A Bader charge is not an oxidation state: in a salt it's usually smaller, and in an alloy it also counts how the atoms share the space.", "Our own script averages the atoms' charges, and gives any maximum of the density on a bond between two like atoms of a non-metal or metalloid to those atoms.", "Electrons between the atoms, as in an electride, count as an atom's unless the density has a maximum there."], "caution": "The crystal's structure or ground state is in some doubt; see the notes after the results.", "structure": {"cell": {"a": 3.682, "b": 11.032, "c": 5.273}, "sites": [["Cu", "2a", 0, 0, 0], ["Si", "4d", 0, 0.3367, 0.0096], ["P", "2b", 0, 0.5, 0.2522], ["P", "4d", 0, 0.1664, 0.2505]], "relaxed_in": "r²SCAN", "starting_structure": "a calculated one from the Alexandria database"}, "values": {"mean_charges_e": {"Cu": 0.28, "Si": 2.06, "P": -1.47}, "charges_of_unlike_sites_e": {"P1": -1.38, "P2": -1.51}, "mean_basin_volumes_Å3": {"Cu": 13.9, "Si": 9.0, "P": 25.1}}, "ground_state": {"method": "r²SCAN", "program": "our DFT code", "energy_above_hull_meV_per_atom": 5, "magnetic_order": "none"}, "notes_on_the_results": {"notes": ["The remaining notes are on the crystal's structure and ground state.", "The crystal lies 5 meV per atom above another structure of this formula, one from Alexandria in space group Cc.", "The ground state's bands, in r²SCAN, touch or overlap only slightly, and that functional can close a real gap."]}, "run_times": {"this_property": ["Our DFT code, r²SCAN single point with Bader charges (6 atoms, 960 k-points): 24 s on 4 vCPUs (AMD EPYC)."]}}